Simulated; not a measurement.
{"formula": "Mg6PtAu5", "space_group": "Immm", "property": "plasma frequency and Fermi velocity", "method": {"name": "r²SCAN", "program": "The DFT code and BoltzTraP2 26.3.1", "known_error": "In our tests on 28 metals, its plasma frequencies missed the measured ones by 13% in the median and were mostly too high, most of all in the magnets Fe and FeSn, at 1.7 and 2.6 times the measured."}, "notes": ["BoltzTraP2 interpolated the bands from 3306 irreducible k-points. The sums over the Fermi surface are at 300 K, without spin–orbit coupling. The plasma frequency is Drude's, unscreened. All electrons are taken to have one mean free path λ, which isn't calculated. Correlations that make electrons heavier are left out."], "values": {"plasma_frequency_eV": 7.77, "rms_fermi_velocity_1e5_m_per_s": 12.1, "resistivity_times_mean_free_path_1e-16_ohm_m2": 10.3, "lowest_plasma_frequency_eV": 7.57, "highest_plasma_frequency_eV": 7.95, "resistivity_times_mean_free_path_along_best_axis_1e-16_ohm_m2": 9.82, "resistivity_times_mean_free_path_along_worst_axis_1e-16_ohm_m2": 10.8}, "structure": {"cell": {"a": 4.585, "b": 6.526, "c": 13.758}, "sites": [["Mg", "4g", 0, 0.242, 0], ["Mg", "8l", 0, 0.2539, 0.3366], ["Pt", "2b", 0, 0.5, 0.5], ["Au", "2c", 0.5, 0.5, 0], ["Au", "4i", 0, 0, 0.1683], ["Au", "4j", 0.5, 0, 0.3331]], "relaxed_in": "r²SCAN", "starting_structure": "a calculated one from the Alexandria database"}, "ground_state": {"method": "r²SCAN", "program": "dft", "energy_above_hull_meV_per_atom": 7, "magnetic_order": "none"}, "notes_on_the_results": {"notes": ["The plasma frequency is 7.95 eV along b, 7.80 along a and 7.57 along c, with a root mean square of 7.77. On their own k-mesh, these sums have 0.27 states per eV and atom at the Fermi level.", "The resistivity times λ is 9.82 × 10⁻¹⁶ Ω m² along b, 10.2 along a and 10.8 along c, with a harmonic mean of 10.3."]}, "run_times": {"this_property": ["r²SCAN single point with band energies, 13 runs (12 atoms, 240 k-points): from 11 s (bands at 66 k-points) to 30 s (bands at 320 k-points) on 16 vCPUs (AMD EPYC), summing to 4.8 min.", "BoltzTraP2, band interpolation and Boltzmann transport, 4 runs (12 atoms, 8 bands): from 13 s (66 irreducible k-points) to 24 s (1,178 irreducible k-points) on 4 vCPUs (AMD EPYC), summing to 69 s.", "BoltzTraP2, band interpolation and Boltzmann transport (12 atoms, 8 bands, 3,306 irreducible k-points): 47 s on 32 vCPUs (AMD EPYC).", "Together these used 1.8 vCPU-hours."]}}